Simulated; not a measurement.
{"formula": "Sb3TeAt7", "space_group": "P3m1", "property": "Mössbauer parameters", "of": {"nucleus": "121Sb"}, "method": {"name": "r²SCAN+rVV10", "program": "dft", "known_error": "In our tests its isomer shifts missed 16 measured ones by 0.5 mm/s on average, and its quadrupole couplings missed 83 measured ones of various elements, three of them Sb's, by 10% in the median."}, "notes": ["The parameters are for atoms at rest. Velocities are for the γ ray of 37.13 keV. The coupling is eQVzz, for the ground level's tabulated quadrupole moment Q of −543 mb (Stone, IAEA, INDC(NDS)-0833, 2021).", "The isomer shift is against InSb, from the density at the nucleus by a straight line that is fitted to the measured shifts of 16 sites. In our tests that line put InSb itself at +0.47 mm/s, and not at zero. How well it ranks similar crystals hasn't been tested.", "Spin–orbit coupling is left out, which can move the gradients at and beside Sb, Te and At. In our tests it moved some heavy elements' by next to nothing, and Bi's in Bi₂Se₃ by over half.", "The remaining notes are on the crystal's structure and ground state.", "Nearly all the compounds of At from which the hull is built are copies of like elements' compounds, so a missing competing phase is likelier than usual.", "Spin–orbit coupling, left out unless a result names it, is strong in At. In our r²SCAN tests it raised four astatides' formation energies by 0.2 eV per At atom, lowered KAtF₄'s by as much, and narrowed the astatides' gaps by up to 0.9 eV.", "The ground state's two gaps alone don't show whether spin–orbit coupling has inverted the bands.", "Without spin–orbit coupling, a narrow gap in r²SCAN+rVV10 of a compound of Sb, Te, Hg or Tl can be too wide as well as too narrow.", "With spin–orbit coupling a gap in r²SCAN+rVV10 is usually too narrow, unless the bands are inverted, so it needn't be nearer the real one than the gap without."], "structure": {"cell": {"a": 8.693, "c": 7.004}, "sites": [["Sb", "3d", 0.1609, 0.8391, 0], ["Te", "1a", 0, 0, 0.244], ["At", "1b", "1/3", "2/3", 0.7152], ["At", "3d", 0.505, 0.495, 0.2546], ["At", "3d", 0.8313, 0.1687, 0.7295]], "relaxed_in": "r²SCAN+rVV10", "starting_structure": "a guess, made by putting other elements into another crystal's structure, with its cell estimated from like compounds, by learned potentials and a fit to DFT's volumes"}, "values": {"sites": {"Sb": {"isomer_shift_mm_per_s": -7.38, "quadrupole_coupling_mm_per_s": 3.62, "Vzz_1e21_V_per_m2": -8.25, "asymmetry": 0.05, "Vzz_axis": "along its bonds to At and Te"}}}, "ground_state": {"method": "r²SCAN+rVV10", "program": "dft", "energy_above_hull_meV_per_atom": 5, "magnetic_order": "none"}, "notes_on_the_results": {"notes": ["By Löwdin's projections, Sb's valence shell holds 1.98 s and 2.61 p electrons, of which the p orbital along the axis of Vzz holds 0.91 electrons, and the two across it 0.85 each on average. These counts move charge from anions to cations, so they compare only between sites with like neighbours, and to about 0.03 electron. In our tests an imbalance of under 0.2 electron followed the gradient poorly. In a few test crystals an s electron was worth about −19 mm/s of shift, and a p electron +1."]}, "run_times": {"this_property": ["r²SCAN+rVV10 single point with electric field gradients (11 atoms, 150 k-points): 82 s on 4 vCPUs (Intel Xeon).", "r²SCAN+rVV10 single point (11 atoms, 150 k-points): 1.9 min on 4 vCPUs (Intel Xeon).", "Together these used 13 vCPU-minutes."]}}